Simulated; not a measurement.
{"formula": "Ba4Ga4SnSe12", "space_group": "P-42_1c", "property": "relaxed structure and ground state", "method": {"name": "B3LYP", "program": "dft", "in_general": "The crystal is relaxed with density functional theory in a plane-wave PAW code, using B3LYP, a hybrid functional that was fitted to molecules, with a fifth of exact exchange, with spin. DFT starts from a learned potential's guess (PET-MAD or PET-OMat) where that lies near the starting structure, and from the starting structure too where the guess goes far. A few collinear magnetic orders are tried wherever a moment survives, and the relaxation keeps the starting symmetry unless such an order lowers it. All this is at 0 K, for perfectly ordered crystals, without zero-point energy, spin–orbit coupling, a Hubbard U or long-range dispersion forces. Here r²SCAN relaxes each crystal first and searches its magnetic orders. B3LYP then relaxes it again on a coarser k-mesh, and its energy is corrected to the usual mesh by the change that r²SCAN shows between the two. In HSE06, where we tested it, that leaves an error of about 2 meV per atom in an insulator, and up to 20 in a metal. Where both functionals give a crystal no moments and a gap of over 0.15 eV, and r²SCAN shows that the coarser mesh displaces its structure, that is corrected in the same way."}, "values": {"volume_Å3_per_atom": 31.46, "density_g_per_cm3": 4.76, "formation_energy_eV_per_atom": -1.371, "band_gap_eV": 2.54, "least_direct_gap_eV": 2.54, "magnetic_order": "none"}, "structure": {"cell": {"a": 14.089, "c": 6.657}, "sites": [["Ba", "8e", 0.0199, 0.3074, 0.4584], ["Ga", "8e", 0.1425, 0.755, 0.9599], ["Sn", "2a", 0, 0, 0], ["Se", "8e", 0.0157, 0.6422, 0.9595], ["Se", "8e", 0.0955, 0.8943, 0.7588], ["Se", "8e", 0.1938, 0.7893, 0.3037]], "relaxed_in": "B3LYP", "starting_structure": "a measured one from the Crystallography Open Database", "before_relaxation": {"space_group": "P-42_1c", "cell": {"a": 13.607, "c": 6.509}, "sites": [["Ba", "8e", 0.0213, 0.3015, 0.4539], ["Ga", "8e", 0.1412, 0.7594, 0.9468], ["Sn", "2a", 0, 0, 0], ["Se", "8e", 0.0125, 0.6402, 0.9571], ["Se", "8e", 0.0877, 0.899, 0.7508], ["Se", "8e", 0.1962, 0.793, 0.2931]]}}, "measured": ["Measured at 153 K: a = 13.607 Å and c = 6.509 Å (Yin et al., Dalton Transactions, 2014; COD 7033349). The relaxed volume is 9.7% larger. In the measured cell, the relaxed fractional coordinates put every atom within 0.14 Å of its measured place."], "notes_on_the_results": {"notes": ["Relaxed Ba₄Ga₄SnSe₁₂: space group P-42_1c, 42 atoms in the primitive cell, 31.46 Å³ per atom, 4.76 g/cm³", "Neighbours: Ba has 8 Se at 3.38 to 3.84 Å [1 more Se at 4.40 Å]. Ga has 4 Se (1 at 2.39, 1 at 2.45 and 2 at 2.47 Å) [GaSe₄ tetrahedron, angles 102 to 115°]. Sn has 4 Se at 2.57 Å [SnSe₄ tetrahedron, angles 103 to 113°]. Se1 has 1 Ga at 2.39 Å and 4 Ba at 3.38 to 3.45 Å. Se2 has 1 Ga at 2.47 Å, 1 Sn at 2.57 Å (Ga–Se–Sn 105°) and 2 Ba at 3.53 and 3.84 Å. Se3 has 2 Ga at 2.45 and 2.47 Å (109° apart) and 2 Ba at 3.46 and 3.51 Å. The shortest Ba–Ga distance is 3.94 Å.", "Formation energy: −1.371 eV per atom, from bcc Ba (space group Im-3m), α-Ga (space group Cmce), grey Sn (space group Fd-3m) and trigonal Se (space group P3_121).", "Magnetism: no moments.", "r²SCAN had relaxed the crystal to 29.55 Å³ per atom.", "Band gap (B3LYP): 2.54 eV, direct, at Γ. On this structure r²SCAN's gap is 1.77 eV, and direct."]}, "run_times": {"this_calculation": ["The learned potential PET-MAD, first guess at the structure, which DFT may not use (42 atoms): 18 s on 4 vCPUs (AMD EPYC).", "r²SCAN single point, 3 runs (42 atoms): from 23 s (8 k-points, spin-polarised) to 31 s (32 k-points) on 16 vCPUs (AMD EPYC), summing to 80 s.", "r²SCAN single point (42 atoms, 4 k-points): 30 s on 4 vCPUs (AMD EPYC).", "r²SCAN relaxation (42 atoms, 8 k-points, 5 steps): 2.3 min on 4 vCPUs (Intel Xeon Platinum 8259CL).", "B3LYP relaxation (42 atoms, 4 k-points, 7 steps): 2.0 min on 32 vCPUs (AMD EPYC).", "r²SCAN single point with band energies, 2 runs (42 atoms, 8 k-points): 32 s (bands at 14 k-points) and 2.3 min (bands at 46 k-points) on 16 vCPUs.", "B3LYP single point with band energies (42 atoms, 4 k-points, bands at 1 k-point): 80 s on 32 vCPUs (AMD EPYC).", "Together these used 3.1 vCPU-hours."]}}